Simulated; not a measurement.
{"formula": "K12O3SI4", "space_group": "Im-3m", "property": "electric field gradients and quadrupole couplings", "method": {"name": "r²SCAN+rVV10", "program": "dft", "known_error": "In our tests on 74 crystals, 83 quadrupole couplings of various elements lay typically 10% from the measured ones, and within 25% four times in five, though small ones can be far off."}, "notes": ["The gradients are for atoms at rest. Vzz is the tensor's principal value of largest size. A coupling is the size of eQVzz/h, for the isotope's tabulated quadrupole moment Q (Stone, IAEA, INDC(NDS)-0833, 2021). A site's number counts its element's sites in the structure's order.", "Spin–orbit coupling is left out, which can move the gradients at and beside I. In our tests it moved some heavy elements' by next to nothing, and Bi's in Bi₂Se₃ by over half.", "The remaining notes are on the crystal's structure and ground state.", "The gap in r²SCAN+rVV10 is typically 20 to 30% too narrow, by our tests."], "structure": {"cell": {"a": 10.838}, "sites": [["K", "12d", 0.25, 0, 0.5], ["K", "12e", 0.2695, 0, 0], ["O", "6b", 0, 0.5, 0.5], ["S", "2a", 0, 0, 0], ["I", "8c", 0.25, 0.25, 0.25]], "relaxed_in": "r²SCAN+rVV10", "starting_structure": "a calculated one from the Alexandria database"}, "values": {"sites": {"K1": {"Vzz_1e21_V_per_m2": -7.52, "asymmetry": 0.0, "isotope": "39K", "quadrupole_coupling_size_MHz": 11.0, "highest_NQR_line_MHz": 5.48}, "K2": {"Vzz_1e21_V_per_m2": -9.48, "asymmetry": 0.0, "isotope": "39K", "quadrupole_coupling_size_MHz": 13.8, "highest_NQR_line_MHz": 6.91}, "O": {"Vzz_1e21_V_per_m2": -2.74, "asymmetry": 0.0, "isotope": "17O", "quadrupole_coupling_size_MHz": 1.7, "highest_NQR_line_MHz": 0.509}, "S": {"Vzz_1e21_V_per_m2": 0.0}, "I": {"Vzz_1e21_V_per_m2": -5.4, "asymmetry": 0.0, "Vzz_axis": "along ⟨111⟩", "isotope": "127I", "quadrupole_coupling_size_MHz": 89.9, "highest_NQR_line_MHz": 27.0}}}, "ground_state": {"method": "r²SCAN+rVV10", "program": "dft", "energy_above_hull_meV_per_atom": 36, "magnetic_order": "none"}, "notes_on_the_results": {"notes": ["Among the atoms of I, Vzz lies along 4 different directions.", "By Löwdin's projections, I's p orbital along the axis of Vzz holds 1.90 electrons, and the two across it 1.89 each on average. These counts move charge from anions to cations, so they compare only between sites with like neighbours, and to about 0.03 electron. In our tests an imbalance of under 0.2 electron followed the gradient poorly."]}, "run_times": {"this_property": ["r²SCAN+rVV10 single point with electric field gradients (20 atoms, 4×4×4 k-mesh): 37 s on 4 vCPUs (Intel Xeon).", "r²SCAN+rVV10 single point (20 atoms, 4×4×4 k-mesh): 53 s on 4 vCPUs (Intel Xeon).", "Together these used 6.0 vCPU-minutes."]}}